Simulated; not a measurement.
{"formula": "Ag3BO3", "space_group": "R-3c", "property": "shifts of the vibrations at Γ with pressure", "method": {"name": "harmonic modes at Γ, from force constants by perturbation theory in r²SCAN, in cells with 2% less and more volume, with the shape and atoms relaxed", "program": "The DFT code, with our own scripts for the modes and their slopes", "known_error": "In our tests on 14 insulators without moments, half of 62 measured slopes, all under 10 cm⁻¹ per GPa, were met within 0.4, and nine in ten within 1.1."}, "notes": ["A Grüneisen parameter is −d ln ν/d ln V, and a slope is that times the frequency over the bulk modulus, both at zero pressure and 0 K.", "Under 50 cm⁻¹ neither a Grüneisen parameter nor a slope counts as a value, since a small error in the forces can change them much.", "In our tests, two codes' Grüneisen parameters differed by up to 0.15 for lines above 170 cm⁻¹, and mostly by up to 0.4 for those from 90 to 150, and none under 90 was compared. For a line near 90 cm⁻¹ that pressure softens fast, they were −5.9 and −4.4.", "Polar modes are taken at their transverse frequencies.", "The remaining notes are on the crystal's structure and ground state.", "r²SCAN puts Cu's and Ag's filled d levels too high, so such a compound's gap is typically 0.8 to 1.5 eV too narrow, and can close."], "structure": {"cell": {"a": 9.93, "c": 13.399}, "sites": [["Ag", "36f", 0.0025, 0.4945, 0.1232], ["B", "12c", 0, 0, 0.1252], ["O", "36f", 0.0093, 0.143, 0.1247]], "relaxed_in": "r²SCAN", "starting_structure": "a measured one from the Crystallography Open Database"}, "values": {"highest_mode_slope_cm-1_per_GPa": 5.3, "highest_mode_gruneisen_parameter": 0.23, "least_gruneisen_parameter_of_modes_from_50_cm-1": null, "modes": [{"frequency_cm-1": 34, "symmetry": "Eg", "allowed_in": "Raman", "gruneisen_parameter": null, "slope_cm-1_per_GPa": null, "kinetic_energy_and_motion": "Ag 81%, O 16%"}, {"frequency_cm-1": 47, "symmetry": "A1g", "allowed_in": "Raman", "gruneisen_parameter": null, "slope_cm-1_per_GPa": null, "kinetic_energy_and_motion": "Ag 85%"}, {"frequency_cm-1": 47, "symmetry": "Eu", "allowed_in": "infrared", "gruneisen_parameter": null, "slope_cm-1_per_GPa": null, "kinetic_energy_and_motion": "Ag 94%"}, {"frequency_cm-1": 47, "symmetry": "A2g", "allowed_in": "neither Raman nor infrared", "gruneisen_parameter": null, "slope_cm-1_per_GPa": null, "kinetic_energy_and_motion": "Ag 91%"}, {"frequency_cm-1": 51, "symmetry": "A2u", "allowed_in": "infrared", "gruneisen_parameter": -1.2, "slope_cm-1_per_GPa": -1.1, "kinetic_energy_and_motion": "Ag 91%"}, {"frequency_cm-1": 53, "symmetry": "Eg", "allowed_in": "Raman", "gruneisen_parameter": null, "slope_cm-1_per_GPa": null, "kinetic_energy_and_motion": "Ag 90%"}, {"frequency_cm-1": 54, "symmetry": "A1u", "allowed_in": "neither Raman nor infrared", "gruneisen_parameter": -2.2, "slope_cm-1_per_GPa": -2.2, "kinetic_energy_and_motion": "Ag 91%"}, {"frequency_cm-1": 59, "symmetry": "Eg", "allowed_in": "Raman", "gruneisen_parameter": 1.2, "slope_cm-1_per_GPa": 1.3, "kinetic_energy_and_motion": "Ag 96%"}, {"frequency_cm-1": 60, "symmetry": "Eu", "allowed_in": "infrared", "gruneisen_parameter": -0.1, "slope_cm-1_per_GPa": -0.1, "kinetic_energy_and_motion": "Ag 98%"}, {"frequency_cm-1": 67, "symmetry": "A1g", "allowed_in": "Raman", "gruneisen_parameter": 1.2, "slope_cm-1_per_GPa": 1.4, "kinetic_energy_and_motion": "Ag 99%"}, {"frequency_cm-1": 68, "symmetry": "A2g", "allowed_in": "neither Raman nor infrared", "gruneisen_parameter": -0.8, "slope_cm-1_per_GPa": -1.0, "kinetic_energy_and_motion": "Ag 84%"}, {"frequency_cm-1": 69, "symmetry": "A2u", "allowed_in": "infrared", "gruneisen_parameter": 0.3, "slope_cm-1_per_GPa": 0.4, "kinetic_energy_and_motion": "Ag 88%"}, {"frequency_cm-1": 70, "symmetry": "Eg", "allowed_in": "Raman", "gruneisen_parameter": 0.3, "slope_cm-1_per_GPa": 0.4, "kinetic_energy_and_motion": "Ag 94%"}, {"frequency_cm-1": 86, "symmetry": "Eu", "allowed_in": "infrared", "gruneisen_parameter": 1.3, "slope_cm-1_per_GPa": 2.0, "kinetic_energy_and_motion": "Ag 91%"}, {"frequency_cm-1": 89, "symmetry": "Eu", "allowed_in": "infrared", "gruneisen_parameter": 0.6, "slope_cm-1_per_GPa": 1.1, "kinetic_energy_and_motion": "Ag 97%"}, {"frequency_cm-1": 98, "symmetry": "A1g", "allowed_in": "Raman", "gruneisen_parameter": 2.1, "slope_cm-1_per_GPa": 3.7, "kinetic_energy_and_motion": "Ag 94%"}, {"frequency_cm-1": 99, "symmetry": "A1u", "allowed_in": "neither Raman nor infrared", "gruneisen_parameter": 2.4, "slope_cm-1_per_GPa": 4.2, "kinetic_energy_and_motion": "Ag 99%"}, {"frequency_cm-1": 99, "symmetry": "Eg", "allowed_in": "Raman", "gruneisen_parameter": 1.3, "slope_cm-1_per_GPa": 2.3, "kinetic_energy_and_motion": "Ag 62%, O 37%"}, {"frequency_cm-1": 100, "symmetry": "A2g", "allowed_in": "neither Raman nor infrared", "gruneisen_parameter": 4.7, "slope_cm-1_per_GPa": 8.5, "kinetic_energy_and_motion": "O 67%, Ag 26%"}, {"frequency_cm-1": 104, "symmetry": "A1u", "allowed_in": "neither Raman nor infrared", "gruneisen_parameter": null, "slope_cm-1_per_GPa": null, "kinetic_energy_and_motion": "O 81%; shifts BO₃ groups"}, {"frequency_cm-1": 106, "symmetry": "Eg", "allowed_in": "Raman", "gruneisen_parameter": 1.3, "slope_cm-1_per_GPa": 2.5, "kinetic_energy_and_motion": "O 51%, Ag 48%"}, {"frequency_cm-1": 119, "symmetry": "Eu", "allowed_in": "infrared", "gruneisen_parameter": 0.7, "slope_cm-1_per_GPa": 1.6, "kinetic_energy_and_motion": "Ag 59%, O 39%"}, {"frequency_cm-1": 121, "symmetry": "A2u", "allowed_in": "infrared", "gruneisen_parameter": -0.3, "slope_cm-1_per_GPa": -0.7, "kinetic_energy_and_motion": "O 75%, Ag 19%"}, {"frequency_cm-1": 128, "symmetry": "Eg", "allowed_in": "Raman", "gruneisen_parameter": 1.3, "slope_cm-1_per_GPa": 3.1, "kinetic_energy_and_motion": "Ag 63%, O 35%"}, {"frequency_cm-1": 163, "symmetry": "A1g", "allowed_in": "Raman", "gruneisen_parameter": 3.3, "slope_cm-1_per_GPa": 9.7, "kinetic_energy_and_motion": "O 87%; shifts BO₃ groups"}, {"frequency_cm-1": 173, "symmetry": "Eu", "allowed_in": "infrared", "gruneisen_parameter": 1.77, "slope_cm-1_per_GPa": 5.6, "kinetic_energy_and_motion": "O 89%"}, {"frequency_cm-1": 201, "symmetry": "A2g", "allowed_in": "neither Raman nor infrared", "gruneisen_parameter": 0.55, "slope_cm-1_per_GPa": 2.0, "kinetic_energy_and_motion": "Ag 99%"}, {"frequency_cm-1": 204, "symmetry": "A1u", "allowed_in": "neither Raman nor infrared", "gruneisen_parameter": 0.45, "slope_cm-1_per_GPa": 1.7, "kinetic_energy_and_motion": "Ag 99%"}, {"frequency_cm-1": 220, "symmetry": "Eu", "allowed_in": "infrared", "gruneisen_parameter": 0.23, "slope_cm-1_per_GPa": 0.9, "kinetic_energy_and_motion": "O 53%, Ag 46%"}, {"frequency_cm-1": 229, "symmetry": "Eg", "allowed_in": "Raman", "gruneisen_parameter": 0.82, "slope_cm-1_per_GPa": 3.4, "kinetic_energy_and_motion": "O 59%, Ag 40%"}, {"frequency_cm-1": 308, "symmetry": "Eg", "allowed_in": "Raman", "gruneisen_parameter": 0.74, "slope_cm-1_per_GPa": 4.1, "kinetic_energy_and_motion": "O 82%, B 17%; shifts BO₃ groups"}, {"frequency_cm-1": 323, "symmetry": "Eu", "allowed_in": "infrared", "gruneisen_parameter": 0.01, "slope_cm-1_per_GPa": 0.0, "kinetic_energy_and_motion": "O 86%; stretches Ag–O"}, {"frequency_cm-1": 352, "symmetry": "A1u", "allowed_in": "neither Raman nor infrared", "gruneisen_parameter": 0.28, "slope_cm-1_per_GPa": 1.8, "kinetic_energy_and_motion": "O 85%; turns BO₃ groups"}, {"frequency_cm-1": 354, "symmetry": "A2g", "allowed_in": "neither Raman nor infrared", "gruneisen_parameter": 0.42, "slope_cm-1_per_GPa": 2.7, "kinetic_energy_and_motion": "O 86%; turns BO₃ groups"}, {"frequency_cm-1": 399, "symmetry": "Eu", "allowed_in": "infrared", "gruneisen_parameter": 0.52, "slope_cm-1_per_GPa": 3.8, "kinetic_energy_and_motion": "O 64%, Ag 22%; stretches Ag–O"}, {"frequency_cm-1": 399, "symmetry": "Eg", "allowed_in": "Raman", "gruneisen_parameter": 0.46, "slope_cm-1_per_GPa": 3.4, "kinetic_energy_and_motion": "O 64%, Ag 22%; stretches Ag–O"}, {"frequency_cm-1": 435, "symmetry": "A2u", "allowed_in": "infrared", "gruneisen_parameter": 0.36, "slope_cm-1_per_GPa": 2.8, "kinetic_energy_and_motion": "O 66%, B 18%, Ag 17%; stretches Ag–O"}, {"frequency_cm-1": 449, "symmetry": "A1g", "allowed_in": "Raman", "gruneisen_parameter": 0.57, "slope_cm-1_per_GPa": 4.7, "kinetic_energy_and_motion": "O 67%, Ag 17%, B 17%; stretches Ag–O"}, {"frequency_cm-1": 610, "symmetry": "Eg", "allowed_in": "Raman", "gruneisen_parameter": 0.32, "slope_cm-1_per_GPa": 3.6, "kinetic_energy_and_motion": "O 94%; bends BO₃ groups"}, {"frequency_cm-1": 611, "symmetry": "Eu", "allowed_in": "infrared", "gruneisen_parameter": 0.16, "slope_cm-1_per_GPa": 1.8, "kinetic_energy_and_motion": "O 94%; bends BO₃ groups"}, {"frequency_cm-1": 643, "symmetry": "Eg", "allowed_in": "Raman", "gruneisen_parameter": 0.26, "slope_cm-1_per_GPa": 3.0, "kinetic_energy_and_motion": "O 91%; bends BO₃ groups"}, {"frequency_cm-1": 646, "symmetry": "Eu", "allowed_in": "infrared", "gruneisen_parameter": 0.3, "slope_cm-1_per_GPa": 3.5, "kinetic_energy_and_motion": "O 91%; bends BO₃ groups"}, {"frequency_cm-1": 684, "symmetry": "A2u", "allowed_in": "infrared", "gruneisen_parameter": -0.44, "slope_cm-1_per_GPa": -5.5, "kinetic_energy_and_motion": "B 70%, O 29%; bends BO₃ groups"}, {"frequency_cm-1": 697, "symmetry": "A2g", "allowed_in": "neither Raman nor infrared", "gruneisen_parameter": -0.2, "slope_cm-1_per_GPa": -2.6, "kinetic_energy_and_motion": "B 76%, O 24%; bends BO₃ groups"}, {"frequency_cm-1": 699, "symmetry": "A1u", "allowed_in": "neither Raman nor infrared", "gruneisen_parameter": -0.16, "slope_cm-1_per_GPa": -2.0, "kinetic_energy_and_motion": "B 76%, O 24%; bends BO₃ groups"}, {"frequency_cm-1": 720, "symmetry": "A1g", "allowed_in": "Raman", "gruneisen_parameter": 0.01, "slope_cm-1_per_GPa": 0.2, "kinetic_energy_and_motion": "B 73%, O 27%; bends BO₃ groups"}, {"frequency_cm-1": 926, "symmetry": "A2u", "allowed_in": "infrared", "gruneisen_parameter": 0.3, "slope_cm-1_per_GPa": 5.0, "kinetic_energy_and_motion": "O 100%; stretches B–O symmetrically"}, {"frequency_cm-1": 934, "symmetry": "A1g", "allowed_in": "Raman", "gruneisen_parameter": 0.35, "slope_cm-1_per_GPa": 6.0, "kinetic_energy_and_motion": "O 100%; stretches B–O symmetrically"}, {"frequency_cm-1": 943, "symmetry": "A2g", "allowed_in": "neither Raman nor infrared", "gruneisen_parameter": 0.34, "slope_cm-1_per_GPa": 5.9, "kinetic_energy_and_motion": "O 99%; stretches B–O symmetrically"}, {"frequency_cm-1": 944, "symmetry": "A1u", "allowed_in": "neither Raman nor infrared", "gruneisen_parameter": 0.33, "slope_cm-1_per_GPa": 5.7, "kinetic_energy_and_motion": "O 99%; stretches B–O symmetrically"}, {"frequency_cm-1": 1216, "symmetry": "Eg", "allowed_in": "Raman", "gruneisen_parameter": 0.26, "slope_cm-1_per_GPa": 5.8, "kinetic_energy_and_motion": "B 73%, O 27%; stretches B–O antisymmetrically"}, {"frequency_cm-1": 1220, "symmetry": "Eu", "allowed_in": "infrared", "gruneisen_parameter": 0.31, "slope_cm-1_per_GPa": 6.9, "kinetic_energy_and_motion": "B 74%, O 26%; stretches B–O antisymmetrically"}, {"frequency_cm-1": 1238, "symmetry": "Eu", "allowed_in": "infrared", "gruneisen_parameter": 0.27, "slope_cm-1_per_GPa": 6.0, "kinetic_energy_and_motion": "B 73%, O 27%; stretches B–O antisymmetrically"}, {"frequency_cm-1": 1238, "symmetry": "Eg", "allowed_in": "Raman", "gruneisen_parameter": 0.23, "slope_cm-1_per_GPa": 5.3, "kinetic_energy_and_motion": "B 73%, O 27%; stretches B–O antisymmetrically"}], "bulk_modulus_GPa": 55, "percent_change_of_axes_for_1_percent_of_volume": {"a": -0.27, "c": 1.54}}, "ground_state": {"method": "r²SCAN", "program": "dft", "energy_above_hull_meV_per_atom": 0, "magnetic_order": "none"}, "notes_on_the_results": {"notes": ["The lines at 34, 47, 47, 53 and 104 cm⁻¹ move too unevenly on the two sides to have a single slope. Squeezing and stretching give Grüneisen parameters of −1.80 and −7.23 at 34 cm⁻¹; 4.73 and 0.93 at 47 cm⁻¹; 0.41 and −3.10 at 47 cm⁻¹; 0.74 and −2.44 at 53 cm⁻¹; 6.70 and 3.98 at 104 cm⁻¹. Any other figure for such a line is the mean of the two sides', and counts as no value.", "A separate calculation of its harmonic spectrum, by frozen waves, found no imaginary mode at its own wavevectors."]}, "run_times": {"this_property": ["r²SCAN relaxation in a fixed cell, 5 runs (28 atoms, 108 k-points): from 15 s (3 steps) to 23 s (4 steps) on 16 vCPUs (AMD EPYC), summing to 98 s.", "r²SCAN DFPT Γ-point phonons with their ground state, 4 runs (28 atoms): from 2.8 min (80 k-points) to 11 min (256 k-points) on 16 vCPUs, summing to 21 min.", "Together these used 6.0 vCPU-hours."]}}